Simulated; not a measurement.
{"formula": "SrAu2Zn2", "space_group": "I4/mmm", "property": "Bader charges", "method": {"name": "r²SCAN, with Bader's analysis of the density", "program": "our DFT code", "known_error": "In our tests on over 100 crystals, our DFT code's and VASP's mean charges of an element differed by 0.01 e in the median, and by about 0.3 e at most, in perchlorates, where our DFT code's match a calculation with all the electrons."}, "notes": ["A Bader charge is not an oxidation state: in a salt it's usually smaller, and in an alloy it also counts how the atoms share the space.", "Our own script averages the atoms' charges, and gives any maximum of the density on a bond between two like atoms of a non-metal or metalloid to those atoms.", "Electrons between the atoms, as in an electride, count as an atom's unless the density has a maximum there.", "The values leave out spin–orbit coupling."], "structure": {"cell": {"a": 4.269, "c": 11.708}, "sites": [["Sr", "2a", 0, 0, 0], ["Au", "4e", 0, 0, 0.3794], ["Zn", "4d", 0, 0.5, 0.25]], "relaxed_in": "r²SCAN", "starting_structure": "a calculated one from the Open Quantum Materials Database"}, "values": {"mean_charges_e": {"Sr": 1.45, "Au": -1.05, "Zn": 0.32}, "mean_basin_volumes_Å3": {"Sr": 19.0, "Au": 28.0, "Zn": 15.8}}, "ground_state": {"method": "r²SCAN", "program": "our DFT code", "energy_above_hull_meV_per_atom": 0, "magnetic_order": "none"}, "run_times": {"this_property": ["Our DFT code, r²SCAN single point with Bader charges (5 atoms, 864 k-points): 15 s on 4 vCPUs (AMD EPYC)."]}}